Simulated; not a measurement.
{"formula": "Co0.25Zn0.75PtF6", "space_group": "R-3", "property": "random alloy", "of": {"alloy": "Co1-xZnxPtF6", "x": 0.75}, "method": {"name": "r²SCAN+U (U = 2.3 eV on Co) on a special quasirandom cell of 128 atoms, at 0 K and without the entropy of mixing; the gap is HSE06's without spin–orbit coupling, from that cell's highest filled level to its lowest empty one", "program": "The DFT code, and icet 4.0 for the arrangement", "known_error": "In our tests on 44 magnetic insulators of 3d metals, HSE06 missed the measured gap, mostly an edge of absorption, by 0.7 eV on average, and was usually too wide."}, "notes": ["The gap is that of one small arrangement, whose outermost levels may lie on a few atoms, so it can differ in a larger cell.", "In our tests two codes' mixing energies differed by up to 1.3 meV per atom, which here would be 0.06 eV in the interaction parameter.", "r²SCAN+U can choose the wrong magnetic order for an end member, or give one to a crystal that really has none.", "Spin–orbit coupling is left out, which may narrow the gap.", "The cell holds only 4 Co atoms, so it is a rough stand-in for a random alloy.", "The distances are means over each shared site's 6 nearest atoms."], "values": {"band_gap_eV": 3.43, "mixing_energy_meV_per_atom": 0.1, "interaction_parameter_eV_per_shared_site": 0.003, "formation_energy_eV_per_atom": -1.951, "net_spin_moment_μB_per_atom": 0.09, "mean_sizes_of_spin_moments_in_atomic_spheres_μB": {"Co": 2.64}, "density_g_per_cm3": 6.29, "volume_Å3_per_atom": 12.31, "volume_above_vegards_law_percent": 0.1, "mean_nearest_neighbour_distances_Å": {"Co–F": 2.02, "Zn–F": 2.02}}, "structure": {"cell": {"a": 4.979, "c": 13.758}, "sites": [[{"Co": 0.25, "Zn": 0.75}, "3a", 0, 0, 0], ["Pt", "3b", 0, 0, 0.5], ["F", "18f", 0.0084, 0.3554, 0.2488]], "relaxed_in": "r²SCAN+U", "starting_structure": "one between the relaxed CoPtF6 and ZnPtF6, both begun in the structure of CoPtF6, which is a measured one from the Crystallography Open Database"}, "ground_state": {"method": "r²SCAN+U", "program": "dft", "energy_above_hull_meV_per_atom": 0}, "notes_on_the_results": {"notes": ["The cell's spins were started in the ferromagnetic order that was found for CoPtF6, with its ions' orbitals filled as in the end members. No other start was tried, so a lower state may exist, and a real alloy's spins may be disordered. The mixing energy is taken from each end member's own lowest state, which for ZnPtF6 has no moments.", "The structure is the supercell's average, in CoPtF6's symmetry, and the atoms lie up to 0.01 Å from its sites. A learned potential took the relaxation's first steps, and DFT finished it.", "The formation energy is relative to Co's fitted energy, hcp Zn, fcc Pt and F₂'s fitted energy."]}, "run_times": {"this_property": ["r²SCAN+U single point, 14 runs: from 5 s (8 atoms, 98 k-points, light settings) to 20 s (8 atoms, 432 k-points, spin-polarised) on 4 vCPUs (AMD EPYC), summing to 2.0 min.", "r²SCAN+U single point, 4 runs (spin-polarised): from 9 s (16 atoms, 64 k-points, light settings) to 28 s (16 atoms, 256 k-points) on 16 vCPUs (AMD EPYC), summing to 70 s.", "r²SCAN+U search for the lowest filling of the orbitals, 2 runs (8 atoms, 3×3×3 k-mesh, spin-polarised, light settings): 5 to 16 s each on 4 vCPUs (AMD EPYC).", "r²SCAN+U relaxation (8 atoms, 98 k-points, spin-polarised, 7 steps): 13 s on 4 vCPUs (AMD EPYC).", "r²SCAN+U single point with band energies, 3 runs (8 atoms, 8×8×8 k-mesh, spin-polarised): from 9 s (bands at 49 k-points) to 14 s (bands at 138 k-points) on 16 vCPUs (AMD EPYC), summing to 32 s.", "r²SCAN+U single point with band energies (8 atoms, 4×4×4 k-mesh, bands at 11 k-points, spin-polarised): 9 s on 4 vCPUs (AMD EPYC).", "r²SCAN+U+SOC single point with band energies (8 atoms, 4×4×4 k-mesh, bands at 11 k-points): 30 s on 4 vCPUs (AMD EPYC).", "The learned potential PET-MAD, first guess at the structure, which DFT may not use (8 atoms): 13 s on 4 vCPUs (Intel Xeon).", "r²SCAN single point, 2 runs (8 atoms): 6 s (432 k-points) and 8 s (100 k-points, spin-polarised) on 4 vCPUs.", "r²SCAN relaxation (8 atoms, 100 k-points, 6 steps): 7 s on 4 vCPUs (Intel Xeon).", "r²SCAN single point with band energies, 3 runs (8 atoms, 432 k-points): from 6 s (bands at 30 k-points) to 12 s (bands at 138 k-points) on 4 vCPUs (AMD EPYC), summing to 24 s.", "The learned potential PET-OMat, relaxations of the shaken end members, with the choice of their supercell (128 atoms): 33 s on 4 vCPUs (AMD EPYC).", "icet and the learned potential PET-OMat, search for a special quasirandom structure, and its relaxation to start DFT from (128 atoms): 25 s on 4 vCPUs (AMD EPYC).", "r²SCAN+U relaxation (128 atoms, 8 k-points, spin-polarised, 6 steps): 8.4 min on 16 vCPUs (Intel Xeon).", "r²SCAN+U single point (128 atoms, 3×3×3 k-mesh, spin-polarised): 4.8 min on 16 vCPUs (AMD EPYC).", "r²SCAN+U single point with band energies, 2 runs (128 atoms, 3×3×3 k-mesh, spin-polarised): 6.2 min (bands at 8 k-points) and 25 min (bands at 52 k-points) on 16 vCPUs.", "HSE06 single point (128 atoms, 8 k-points, spin-polarised): 16 min on 32 vCPUs (Intel Xeon).", "Together these used 21 vCPU-hours.", "Of these, the runs added for a random alloy's supercell (methods run: r²SCAN+U, a learned potential, r²SCAN, HSE06) used 21 vCPU-hours.", "A calculation may also rest on runs that weren't added for it.", "Its runs, timed or not, include those on its pure end members."]}}